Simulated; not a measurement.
{"formula": "C10H10Cl4CuN2S", "space_group": "P-1", "property": "refractive index and optical absorption", "method": {"name": "r²SCAN+rVV10 by independent particles, moved to HSE06's gap, without excitons, local fields, phonons or spin–orbit coupling", "program": "dft", "known_error": "We have no test on magnets, and in our tests on 54 other crystals with direct gaps over 1.2 eV, it missed the refractive index measured below the gap by 3% on average."}, "notes": ["The onsets share the error of HSE06's gap. In our tests on 44 magnetic insulators of 3d metals, HSE06 missed the measured gap, mostly an edge of absorption, by 0.7 eV on average, and was usually too wide.", "Coordinates of k are in the reciprocal axes of the conventional cell.", "The remaining notes are on the crystal's structure and ground state.", "r²SCAN binds monovalent Cu in halides too weakly against divalent Cu and the metal, by 0.3 to 0.5 eV for each Cu atom in our tests against measurement. So it makes the real CuCl, CuBr and CuI unstable, and halides with less Cu too stable.", "Without a U, the gap in r²SCAN+rVV10 of a compound with moments on an open d shell can be several times too narrow.", "r²SCAN+rVV10 can choose the wrong magnetic order, or give one to a crystal that really has none."], "caution": "Some of these results are doubtful; see the notes after them.", "structure": {"cell": {"a": 8.053, "b": 9.167, "c": 9.452, "alpha": 91.68, "beta": 94.28, "gamma": 99.61}, "sites": [["N", "2i", 0.1698, 0.4093, 0.3349], ["N", "2i", 0.3044, 0.042, 0.6843], ["H", "2i", 0.0035, 0.4079, 0.1575], ["H", "2i", 0.0769, 0.4236, 0.3997], ["H", "2i", 0.132, 0.9335, 0.8139], ["H", "2i", 0.2146, 0.357, -0.0085], ["H", "2i", 0.2438, 0.9822, 0.5961], ["H", "2i", 0.2688, 0.0759, 0.0312], ["H", "2i", 0.3379, 0.4082, 0.5088], ["H", "2i", 0.3668, 0.6903, 0.2328], ["H", "2i", 0.4297, 0.6432, 0.6418], ["H", "2i", 0.4816, 0.1526, 0.5604], ["Cu", "2i", 0.0695, 0.7966, 0.3083], ["C", "2i", 0.1305, 0.3951, 0.1943], ["C", "2i", 0.2427, 0.018, 0.8111], ["C", "2i", 0.2495, 0.3671, 0.1047], ["C", "2i", 0.3199, 0.0994, 0.9299], ["C", "2i", 0.3237, 0.3984, 0.394], ["C", "2i", 0.4094, 0.3505, 0.1631], ["C", "2i", 0.4418, 0.1427, 0.6671], ["C", "2i", 0.4475, 0.3699, 0.31], ["C", "2i", 0.4608, 0.2078, 0.9151], ["C", "2i", 0.4769, 0.7719, 0.2183], ["S", "2i", 0.4277, 0.6867, 0.9384], ["Cl", "2i", 0.1003, 0.7972, 0.0753], ["Cl", "2i", 0.1563, 0.3862, 0.7124], ["Cl", "2i", 0.1831, 0.0353, 0.3509], ["Cl", "2i", 0.1762, 0.724, 0.5195]], "relaxed_in": "r²SCAN+rVV10", "starting_structure": "a measured one from the Crystallography Open Database"}, "values": {"refractive_index_at_long_wavelengths": 1.82, "electronic_permittivity": 3.33, "refractive_index_at_589_nm": 1.88, "refractive_index_at_589_nm_by_polarisation": {"at 22° from b": 1.71, "at 27° from a": 1.9, "at 15° from c": 2.02}, "birefringence_at_long_wavelengths": 0.268, "birefringence_at_589_nm": 0.302, "abbe_number": 18, "onset_of_direct_absorption_at_1_per_μm_eV": 2.98, "onset_above_band_gap_eV": 0.03, "onset_of_direct_absorption_at_10_per_μm_eV": 4.51, "direct_absorption_at_589_nm_per_μm": 0, "efficiency_of_an_ideal_solar_cell_0.5_μm_thick_by_direct_absorption_percent": 2.6}, "ground_state": {"method": "r²SCAN+rVV10", "program": "dft", "energy_above_hull_meV_per_atom": 201, "magnetic_order": "antiferromagnetic"}, "notes_on_the_results": {"notes": ["Every transition is moved up by 1.65 eV, which makes the least direct gap 2.98 eV, as in HSE06. The band gap in HSE06 is 2.95 eV, and without phonons nothing is absorbed between the two.", "The transition across r²SCAN+rVV10's least direct gap, at the zone-boundary point k = (0.5, 0, 0), is forbidden or nearly so: its Kane energy 2|p|²/m is under 0.01 eV. No transition at that point up to 3.0 eV higher has a mean Kane energy of 1 eV.", "Some polarisation reaches 1 per μm at 2.98 eV, but from 3.04 to 3.22 eV none does, and only at 3.61 eV do they all. The first polarisation lies at 32° from b and the last at 37° from c, 57° apart. In between, the strongest absorption falls back to 0.00 per μm, at 3.13 eV.", "Up to 10 eV, the mean ε₂, smoothed by 0.1 eV, has 5 peaks, of which the lowest in energy and the most prominent are 0.62 at 4.0 eV, 2.8 at 4.9 eV, 3.0 at 5.6 eV and 2.2 at 7.1 eV.", "Sunlight (AM1.5G) offers 2.1 mA/cm² above the band gap of 2.95 eV, of which a film 500 nm thick on a mirror, with no reflection at its front, absorbs 1.1. With only the radiative loss of a perfect absorber with that gap, a film's efficiency would be 2.6%. That is as uncertain as the absorption near the edge.", "The shift exceeds the gap that it corrects, so the strength of the absorption near the edge is uncertain. Where that absorption is strong, the index is uncertain too, even at long wavelengths. In a magnet one shift for all transitions is crude, and those within an ion's own shell, which colour many such crystals, are missing. Local fields, which are strong in a molecule or a molecular ion, would lower the index most along its bonds, and can halve the birefringence.", "A weaker band lies below the main absorption, and the onset at 1 per μm may be either's.", "The remaining notes are on the crystal's structure and ground state.", "Its volume ends 6% smaller than in the measured structure from which it began. The calculation leaves out thermal and zero-point expansion."]}, "run_times": {"this_property": ["HSE06 single point with band energies (56 atoms, 12 k-points, bands at 6 k-points, spin-polarised): 2.1 min on 32 vCPUs (Intel Xeon).", "r²SCAN+rVV10 single point with independent-particle optics (56 atoms, 60 k-points, 266 bands, k·p interpolation between the k-points, spin-polarised): 8.0 min on 16 vCPUs (Intel Xeon).", "r²SCAN+rVV10 single point with independent-particle optics (56 atoms, 60 k-points, 1 k-point for the optics, 70 empty bands, spin-polarised): 6.6 min on 16 vCPUs (Intel Xeon).", "Together these used 5.0 vCPU-hours."]}}